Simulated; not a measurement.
{"series": "A molecule breaks one of a surface atom's bonds (the proton's relay: none; the surface: Si(100)-(2×1), with one Cl on each dimer atom; the site: 1; the bond: to *SiCl (a dimer bond); the atom's end groups: Cl; the atom's bonds to the solid: 3; the strain, in %: -2)", "what_changes": "the etchant", "about": "These values are gathered from the members' own records, and the series may have further members that aren't given here. A pair of members is compared in the methods that have both. The methods disagree on it if two put it in opposite orders, each by more than any stated margin, and it's otherwise too close to tell if one is within that margin. Signs are counted likewise. A percentage is null where the mean size is within the margin. Agreement between methods doesn't show that they're right.", "quantities": [{"quantity": "the adsorption energy, in eV", "methods_and_checks": [{"for": ["Cl₂"], "about": "Plane-wave PAW DFT on slabs in VASP 6.6.1, with no zero-point terms. A learned potential proposed the structures, r²SCAN+rVV10 converged them, and any other method is a single point on those. Where 17 saddles from the same search were set against experiments, mostly for small molecules on silicon and metals, r²SCAN+rVV10's energy from the gas was off by 0.38 eV on average (70% of their mean size), and too low in 16. Against seven measured activation energies of eliminations from silanes, halodisilanes and germanes in the gas, r²SCAN+rVV10 with zero-point terms was off by 0.18 eV on average (8%), and missed our mark on the changes between like reactions (0.28 eV off, or about 100% of their mean size). On those molecules ωB97M-V (7%) and CCSD(T) (5%) met our marks. The highest step of one atom's removal didn't predict the measured activation energies of eight whole etches of Si and SiO₂, and missed our mark. Three of those, all by halogens or their atoms, had a stage for which no path to a stable product was found, and the other five were off by 0.8 eV on average (about 80%). These checks, and any counts of repeated searches, are from calculations in our DFT code, another code. The quickest 26 of 28 steps that were searched afresh in both codes had the same sort of outcome, though in one a search found only a part of the path. Their r²SCAN+rVV10 barriers and other energies differed by a mean 0.018 eV (under 2%), and by at most 0.05 eV but for two reaction energies (0.13 and 0.28 eV), whose searches probably found different products. The other 2 weren't compared. RPBE has no dispersion term, so can put a state that dispersion binds, as it does a large adsorbed molecule, far too high. The methods' agreement is therefore also counted without it."}, {"for": ["HCl"], "about": "Plane-wave PAW DFT on slabs in VASP 6.6.1, with no zero-point terms. A learned potential proposed the structures, r²SCAN+rVV10 converged them, and any other method is a single point on those. Where 17 saddles from the same search were set against experiments, mostly for small molecules on silicon and metals, r²SCAN+rVV10's energy from the gas was off by 0.38 eV on average (70% of their mean size), and too low in 16. Against seven measured activation energies of eliminations from silanes, halodisilanes and germanes in the gas, r²SCAN+rVV10 with zero-point terms was off by 0.18 eV on average (8%), and missed our mark on the changes between like reactions (0.28 eV off, or about 100% of their mean size). On those molecules ωB97M-V (7%) and CCSD(T) (5%) met our marks. The highest step of one atom's removal didn't predict the measured activation energies of eight whole etches of Si and SiO₂, and missed our mark. Three of those, all by halogens or their atoms, had a stage for which no path to a stable product was found, and the other five were off by 0.8 eV on average (about 80%). These checks, and any counts of repeated searches, are from calculations in our DFT code, another code. The quickest 26 of 28 steps that were searched afresh in both codes had the same sort of outcome, though in one a search found only a part of the path. Their r²SCAN+rVV10 barriers and other energies differed by a mean 0.018 eV (under 2%), and by at most 0.05 eV but for two reaction energies (0.13 and 0.28 eV), whose searches probably found different products. The other 2 weren't compared. RPBE has no dispersion term, so can put a state that dispersion binds, as it does a large adsorbed molecule, far too high. The methods' agreement is therefore also counted without it. A value “on a cluster” is a hybrid's on the slab, corrected to the named method on a cluster that is cut from it, and so isn't independent of that hybrid's."}], "members": [{"member": "Cl₂", "note": "Its own record lists a doubt. A search for the etchant's first reaction there has a record of its own.", "r²SCAN+rVV10": -0.19, "HSE06-D3(BJ)": -0.2, "rev-vdW-DF2": -0.18, "RPBE": 0.11}, {"member": "HCl", "r²SCAN+rVV10": -0.16, "HSE06-D3(BJ)": -0.17, "rev-vdW-DF2": -0.15, "RPBE": 0.04, "ωB97M-V on a cluster": -0.16}], "agreement": {"margin": 0.03, "all methods but RPBE and ωB97M-V on a cluster": {"on_each_member's_sign": {"agree": 2, "disagree": 0}, "on_each_pair's_order": {"agree": 0, "disagree": 0, "too_close_to_tell": 1}}, "all methods": {"on_each_member's_sign": {"agree": 0, "disagree": 2}, "on_each_pair's_order": {"agree": 0, "disagree": 0, "too_close_to_tell": 1}}, "HSE06-D3(BJ) against r²SCAN+rVV10": {"on_each_member's_sign": {"agree": 2, "disagree": 0}, "on_each_pair's_order": {"agree": 0, "disagree": 0, "too_close_to_tell": 1}, "mean_difference": -0.01, "mean_absolute_difference_as_percent_of_the_mean_size": 5.7, "mean_absolute_difference_in_changes_between_members_as_percent_of_their_mean_size": null}, "rev-vdW-DF2 against r²SCAN+rVV10": {"on_each_member's_sign": {"agree": 2, "disagree": 0}, "on_each_pair's_order": {"agree": 0, "disagree": 0, "too_close_to_tell": 1}, "mean_difference": 0.01, "mean_absolute_difference_as_percent_of_the_mean_size": 5.7, "mean_absolute_difference_in_changes_between_members_as_percent_of_their_mean_size": null}, "RPBE against r²SCAN+rVV10": {"on_each_member's_sign": {"agree": 0, "disagree": 2}, "on_each_pair's_order": {"agree": 0, "disagree": 0, "too_close_to_tell": 1}, "mean_difference": 0.25, "mean_absolute_difference_as_percent_of_the_mean_size": 142.9, "mean_absolute_difference_in_changes_between_members_as_percent_of_their_mean_size": null}}}, {"quantity": "the reaction energy, in eV", "methods_and_checks": [{"for": ["Cl₂"], "about": "Plane-wave PAW DFT on slabs in VASP 6.6.1, with no zero-point terms. A learned potential proposed the structures, r²SCAN+rVV10 converged them, and any other method is a single point on those. Where 17 saddles from the same search were set against experiments, mostly for small molecules on silicon and metals, r²SCAN+rVV10's energy from the gas was off by 0.38 eV on average (70% of their mean size), and too low in 16. Against seven measured activation energies of eliminations from silanes, halodisilanes and germanes in the gas, r²SCAN+rVV10 with zero-point terms was off by 0.18 eV on average (8%), and missed our mark on the changes between like reactions (0.28 eV off, or about 100% of their mean size). On those molecules ωB97M-V (7%) and CCSD(T) (5%) met our marks. The highest step of one atom's removal didn't predict the measured activation energies of eight whole etches of Si and SiO₂, and missed our mark. Three of those, all by halogens or their atoms, had a stage for which no path to a stable product was found, and the other five were off by 0.8 eV on average (about 80%). These checks, and any counts of repeated searches, are from calculations in our DFT code, another code. The quickest 26 of 28 steps that were searched afresh in both codes had the same sort of outcome, though in one a search found only a part of the path. Their r²SCAN+rVV10 barriers and other energies differed by a mean 0.018 eV (under 2%), and by at most 0.05 eV but for two reaction energies (0.13 and 0.28 eV), whose searches probably found different products. The other 2 weren't compared. RPBE has no dispersion term, so can put a state that dispersion binds, as it does a large adsorbed molecule, far too high. The methods' agreement is therefore also counted without it."}, {"for": ["HCl"], "about": "Plane-wave PAW DFT on slabs in VASP 6.6.1, with no zero-point terms. A learned potential proposed the structures, r²SCAN+rVV10 converged them, and any other method is a single point on those. Where 17 saddles from the same search were set against experiments, mostly for small molecules on silicon and metals, r²SCAN+rVV10's energy from the gas was off by 0.38 eV on average (70% of their mean size), and too low in 16. Against seven measured activation energies of eliminations from silanes, halodisilanes and germanes in the gas, r²SCAN+rVV10 with zero-point terms was off by 0.18 eV on average (8%), and missed our mark on the changes between like reactions (0.28 eV off, or about 100% of their mean size). On those molecules ωB97M-V (7%) and CCSD(T) (5%) met our marks. The highest step of one atom's removal didn't predict the measured activation energies of eight whole etches of Si and SiO₂, and missed our mark. Three of those, all by halogens or their atoms, had a stage for which no path to a stable product was found, and the other five were off by 0.8 eV on average (about 80%). These checks, and any counts of repeated searches, are from calculations in our DFT code, another code. The quickest 26 of 28 steps that were searched afresh in both codes had the same sort of outcome, though in one a search found only a part of the path. Their r²SCAN+rVV10 barriers and other energies differed by a mean 0.018 eV (under 2%), and by at most 0.05 eV but for two reaction energies (0.13 and 0.28 eV), whose searches probably found different products. The other 2 weren't compared. RPBE has no dispersion term, so can put a state that dispersion binds, as it does a large adsorbed molecule, far too high. The methods' agreement is therefore also counted without it. A value “on a cluster” is a hybrid's on the slab, corrected to the named method on a cluster that is cut from it, and so isn't independent of that hybrid's."}], "members": [{"member": "Cl₂", "note": "Its own record lists a doubt. A search for the etchant's first reaction there has a record of its own.", "r²SCAN+rVV10": -1.29, "HSE06-D3(BJ)": -1.2, "rev-vdW-DF2": -1.2, "RPBE": 0.4}, {"member": "HCl", "note": "It's to the lowest product found. The path's own is +0.16 eV in r²SCAN+rVV10. ", "r²SCAN+rVV10": -0.11, "HSE06-D3(BJ)": -0.1, "rev-vdW-DF2": -0.07, "RPBE": 0.94}], "agreement": {"margin": 0.03, "all methods but RPBE": {"on_each_member's_sign": {"agree": 2, "disagree": 0}, "on_each_pair's_order": {"agree": 1, "disagree": 0}}, "all methods": {"on_each_member's_sign": {"agree": 0, "disagree": 2}, "on_each_pair's_order": {"agree": 1, "disagree": 0}}, "HSE06-D3(BJ) against r²SCAN+rVV10": {"on_each_member's_sign": {"agree": 2, "disagree": 0}, "on_each_pair's_order": {"agree": 1, "disagree": 0}, "mean_difference": 0.05, "mean_absolute_difference_as_percent_of_the_mean_size": 7.1, "mean_absolute_difference_in_changes_between_members_as_percent_of_their_mean_size": 6.8}, "rev-vdW-DF2 against r²SCAN+rVV10": {"on_each_member's_sign": {"agree": 2, "disagree": 0}, "on_each_pair's_order": {"agree": 1, "disagree": 0}, "mean_difference": 0.065, "mean_absolute_difference_as_percent_of_the_mean_size": 9.3, "mean_absolute_difference_in_changes_between_members_as_percent_of_their_mean_size": 4.2}, "RPBE against r²SCAN+rVV10": {"on_each_member's_sign": {"agree": 0, "disagree": 2}, "on_each_pair's_order": {"agree": 1, "disagree": 0}, "mean_difference": 1.37, "mean_absolute_difference_as_percent_of_the_mean_size": 195.7, "mean_absolute_difference_in_changes_between_members_as_percent_of_their_mean_size": 54.2}}}]}